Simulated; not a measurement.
{"material": "A free film of polar orthorhombic (Pmn2₁) HfO2 with (101) faces, 6 layers of cations thick, at its crystal's own lattice, with 1 × (H2O taken up) on each face of the cell", "series": ["A free film of HfO2 with faces that come from the fluorite cube's {100}, 6 layers of cations thick, at its crystal's own lattice, with 1 × (H2O taken up) on each face of the cell. What changes is the phase and its face.", "A free film of polar orthorhombic (Pmn2₁) HfO2 with (101) faces, 6 layers of cations thick, at its crystal's own lattice, with both faces ended alike. What changes is the ending.", "A free film of polar orthorhombic (Pmn2₁) HfO2 with (101) faces, 6 layers of cations thick, at its crystal's own lattice, with n × (H2O taken up) on each face of the cell. What changes is the number n."], "method": "Plane-wave PAW DFT in VASP 6.6.1, with static nuclei and a 600 eV cutoff, on a neutral periodic film of Hf12O26H4 with 14 Å of vacuum and a dipole correction. It was cut from the crystal's r²SCAN+rVV10 structure (indexed on a cell of 3.406, 5.131 and 3.787 Å at 90.0°, 90.0° and 90.0°), with a face of 5.093 × 5.131 Å at 90.0°. Energies are on a 2×2 k-mesh that is shifted off Γ. Levels are on a 2×2 one with Γ, which can miss a band's edge, and so are HSE06's energies, as differences from r²SCAN+rVV10's. One-shot HSE06 is HSE06's energy and levels on r²SCAN+rVV10's orbitals, without self-consistency. There is no vibrational energy, substrate or electrode. The learned potential PET-MAD, with an electrostatic term of ours, relaxed 906 arrangements of a face on 1 cut of the crystal, with the inside held, and then 75 whole films. With its steps, r²SCAN+rVV10 relaxed 5 structures, and this is the lowest. The others ended +1.13, +1.14, +1.23 and +1.23 eV from it. One that only DFT keeps may have little or no barrier against leaving its phase. No larger cell was searched, and no other phase unless the film fell into it. Every atom was free, with no symmetry. The other functionals' values are single points on that structure and on its crystal's. By our own marks, a film keeps its phase if at most a twentieth of its middle layers' bonds break, as few are new, and as vectors they lie within 0.35 Å of the crystal's on average. A bond that moves by over 1.2 Å counts as broken.", "known_errors": ["r²SCAN+rVV10's adsorption energies of water, with no vibrations, against 10 heats measured on oxides' powders: 39% off on average (our mark is 25%), and 10 are too large in size; the changes between them are 59% off (mark 50%), and 26 of 33 go the right way. This missed our marks.", "r²SCAN+rVV10's adsorption energies of water and ammonia, with no vibrations, against 6 from thermal desorption off single faces of TiO2 and MgO: 24% off on average (our mark is 25%), and 5 are too large in size; the changes between them are 40% off (mark 50%), and 6 of 6 go the right way. This met our marks.", "r²SCAN+rVV10's surface energies with water, against 7 measured on powders: 62% off on average (our mark is 25%), and 0 are too large in size; the changes between them are 92% off (mark 50%), and 13 of 17 go the right way. This missed our marks.", "The crystals' ionisation energies in HSE06, one-shot or self-consistent, against 9 from photoemission on oxides and GaN: 7% off on average (our mark is 10%), and 3 are too large in size; the changes between them are 71% off (mark 50%), and 24 of 27 go the right way. This missed our marks.", "A search with twice the effort, from another seed, found a lower form, by over 0.02 J/m², in 3 of 34 films with an ending or moved ions that keep their phase. The largest gain was 0.09 J/m², or 8% of their mean surface energy.", "The records give the forms so found, but a film with no such start may have missed as much.", "With hydrogen on the faces, the levels depend on which of several nearly tied arrangements is lowest. In 33 of our first 94 watered films with several forms, those within 0.1 eV of each other differed by over 0.5 eV in the vacuum's step, and by up to 1.9 eV, or 30% of an ionisation energy.", "In PBEsol, Quantum ESPRESSO's energies for each area differ from VASP's by 1.1% on average, in 82 of our bare films.", "On average over the 348 of our bare HfO2 films that had both, one-shot HSE06 differs from self-consistent HSE06 by 0.3% in the energy for each area, +0.05 eV (+0.6%) in the ionisation energy and +0.13 eV (+2.5%) in the gap.", "Another code, our DFT code, with its own PAW files, puts the polar, antipolar and tetragonal crystals' r²SCAN+rVV10 energies over the monoclinic's within 2.1 meV per cation of VASP's, and within 3.5%."], "doubts": ["Some of these results are doubtful; see the notes after them."], "thickness_at_the_crystal's_density_nm": 1.52, "r²SCAN+rVV10_phase": "Of the 42 bonds that its middle has as cut, it has broken 12, and it has made 6 new. As vectors they lie 0.79 Å from the crystal's. The coordination there is 6.7. So it has left its phase, as it was cut. Of the compound's crystals that we calculated, each turned and strained to fit, the nearest to its middle is polar orthorhombic (Pca2₁), with the atoms a root-mean-square 0.07 Å off, and the next is rhombohedral (R3), at 0.28 Å.", "energies": {"about": "The film's energy over that of its crystal and the gases, for the area of its two faces, so it's their mean. The cell takes up 2 H2O, as free molecules at 0 K.", "excess_energy_J_per_m2": {"r²SCAN+rVV10": 0.475, "r²SCAN": 0.291, "PBEsol": 0.291, "LDA": 0.338, "one-shot HSE06": 0.266, "HSE06": 0.265, "spread_as_percent_of_the_main_value": 44}, "the_compound's_usual_phase": "monoclinic (P2₁/c)", "the_film's_energy_over_that_phase's_crystal_and_the_gases_meV_per_cation": {"r²SCAN+rVV10": 239.0, "r²SCAN": 204.3, "PBEsol": 194.1, "LDA": 192.7, "one-shot HSE06": 208.6, "HSE06": 207.7}, "its_own_crystal's_part_of_that_meV_per_cation": {"r²SCAN+rVV10": 109.9, "r²SCAN": 125.0, "PBEsol": 115.1, "LDA": 101.0, "one-shot HSE06": 136.2, "HSE06": 135.6}, "coverage": "3.83 × (H2O taken up) per nm²", "energy_of_the_change_from_the_bare_film_eV": {"for": "each (H2O taken up)", "r²SCAN+rVV10": -1.874, "r²SCAN": -1.652, "PBEsol": -1.608, "LDA": -2.072, "one-shot HSE06": -1.37, "HSE06": -1.367, "methods_agree_on_the_sign": "yes"}}, "r²SCAN+rVV10_stress": {"about": "The film's stress beyond its crystal's, as the mean of its two faces. It's positive where a face would shrink, and x is along the cell's first axis.", "excess_stress_N_per_m": {"xx": 3.67, "yy": 4.64, "xy": 2.01}}, "r²SCAN+rVV10_polarisation": {"the_crystal's_bound_charge_by_formal_charges": "0.66 e on each face of the cell (41 μC/cm²), positive on the top"}, "levels_eV": {"the_top's_vacuum_over_the_bottom's": {"r²SCAN+rVV10": -0.33, "r²SCAN": -0.33, "PBEsol": -0.32, "LDA": -0.32, "HSE06": -0.34}, "about_the_edges": "Against the vacuum beside each face. The film's own edges are its last filled and first empty levels, wherever in the film they lie.", "the_film's_own_edges": {"r²SCAN+rVV10": {"top": {"ionisation_energy": 6.71, "electron_affinity": 1.95}, "bottom": {"ionisation_energy": 7.04, "electron_affinity": 2.28}, "gap": 4.76}, "one-shot HSE06": {"top": {"ionisation_energy": 7.48, "electron_affinity": 1.44}, "bottom": {"ionisation_energy": 7.81, "electron_affinity": 1.77}, "gap": 6.04}, "HSE06": {"top": {"ionisation_energy": 7.44, "electron_affinity": 1.52}, "bottom": {"ionisation_energy": 7.78, "electron_affinity": 1.86}, "gap": 5.92}}}, "r²SCAN+rVV10_structure": {"about": "Coordinations are Hoppe's effective ones, with their weighted bond lengths. An anion's charge is Bader's, with its hydrogens'. A face's anions are those down to 1.2 Å under its outer layer of cations.", "space_group_within_0.05_A": "P1", "its_cut_leaves_two_like_faces": false, "the_crystal": {"coordination": 6.7, "bond_A": 2.128, "bader_charge_e": 2.66, "anions": ["4 O on 3 cations at 2.09 Å, -1.31 e", "4 O on 4 cations at 2.19 Å, -1.34 e"]}, "layers_of_cations_from_the_top": {"coordination": [5.8, 6.6, 6.7, 6.7, 6.6, 6.2], "bond_A": [2.082, 2.13, 2.142, 2.142, 2.137, 2.115], "bader_charge_e": [2.63, 2.66, 2.67, 2.67, 2.66, 2.64]}, "spacings_between_them_A": [2.609, 2.601, 2.593, 2.595, 2.581], "their_changes_from_the_crystal's_percent": [3.0, 2.7, 2.4, 2.5, 1.9], "each_face's_anions_and_any_foreign_ones_inside": {"top": ["1 O on 2 cations at 1.98 Å, -1.26 e", "1 O on 3 cations at 2.11 Å, -1.33 e", "2 OH on 2 cations at 2.15 Å, -0.67 e"], "bottom": ["1 O on 2 cations at 2.00 Å, -1.25 e", "1 O on 3 cations at 2.15 Å, -1.35 e", "2 OH on 2 cations at 2.16 Å, -0.68 e"]}, "cell_A": [[5.093, 0.0, 0.0], [0.0, 5.131, 0.0], [0.0, 0.0, 30.6]], "fractional_positions": {"H": "0.5763 0.7562 0.7705; 0.2504 0.2810 0.7592; 0.6390 0.2202 0.2495; 0.1471 0.8770 0.2295", "O": "0.4523 0.6565 0.7539; 0.3646 0.1511 0.7461; 0.9326 0.5751 0.7416; 0.8996 0.0981 0.6932; 0.3416 0.5432 0.6728; 0.3658 0.0309 0.6614; 0.8341 0.5642 0.6547; 0.7731 0.0960 0.6032; 0.2812 0.5093 0.5884; 0.2947 0.0093 0.5787; 0.7604 0.6040 0.5658; 0.8881 0.1064 0.5180; 0.3593 0.5082 0.5038; 0.3605 0.0083 0.4953; 0.8886 0.6079 0.4801; 0.7608 0.1097 0.4332; 0.2939 0.5080 0.4195; 0.2871 0.0079 0.4113; 0.7607 0.6139 0.3941; 0.8904 0.1136 0.3473; 0.3536 0.5236 0.3365; 0.3700 0.0250 0.3282; 0.8987 0.6120 0.3041; 0.7730 0.0962 0.2597; 0.3839 0.4713 0.2542; 0.2639 0.9734 0.2479", "Hf": "0.1713 0.8275 0.7135; 0.6494 0.3868 0.7105; 0.0884 0.2645 0.6331; 0.5485 0.7641 0.6204; 0.5622 0.2570 0.5471; 0.0877 0.7578 0.5364; 0.0926 0.2574 0.4622; 0.5580 0.7582 0.4518; 0.5609 0.2602 0.3779; 0.0837 0.7712 0.3666; 0.1163 0.2690 0.2901; 0.5466 0.7630 0.2856"}}, "notes_on_the_results": {"doubts": ["This film has left the phase that it was cut from, so its values are those of what it became, and its energy for each area isn't that phase's surface energy. ", "The bare film leaves this phase, so the energy of the change from it includes that, and is only rough. "]}, "run_times": ["a search of the faces with the learned potential PET-MAD, 5 runs (36 to 42 atoms): 323 to 720 s each on 16 vCPUs (AMD EPYC).", "relaxations with the learned potential PET-MAD (42 atoms): 49 s on 8 vCPUs (AMD EPYC).", "a film's PBEsol single point in Quantum ESPRESSO (36 atoms): 376 s on 16 vCPUs (AMD EPYC).", "a crystal's PBEsol single point in Quantum ESPRESSO (12 atoms): 62 s on 8 vCPUs (Intel Xeon)."]}